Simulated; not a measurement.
{"formula": "CaLa2Ni2", "space_group": "P4/mbm", "property": "electric field gradients and quadrupole couplings", "method": {"name": "r²SCAN", "program": "our DFT code", "known_error": "In our tests on 74 crystals, 83 quadrupole couplings of various elements lay typically 10% from the measured ones, and within 25% four times in five, though small ones can be far off."}, "notes": ["The gradients are for atoms at rest. Vzz is the tensor's principal value of largest size. A coupling is the size of eQVzz/h, for the isotope's tabulated quadrupole moment Q (Stone, IAEA, INDC(NDS)-0833, 2021).", "The gradient at Ni is less sure than the known error says. In our repeats of gradients over 0.3 × 10²¹ V/m² that passed our other checks, our DFT code's and VASP's sizes differed by over a quarter at 17 of 48 sites of Ni and 12 of 44 of Ir, against 4% of all others."], "caution": "Some of these results are doubtful; see the notes after them.", "values": {"sites": {"Ca": {"Vzz_1e21_V_per_m2": 1.34, "asymmetry": 0.0, "isotope": "43Ca", "quadrupole_coupling_size_MHz": 1.33, "highest_NQR_line_MHz": 0.284}, "La": {"Vzz_1e21_V_per_m2": 7.55, "asymmetry": 0.17, "Vzz_axis": "at right angles to c", "isotope": "139La", "quadrupole_coupling_size_MHz": 37.6, "highest_NQR_line_MHz": 8.04}, "Ni": {"Vzz_1e21_V_per_m2": -3.5, "asymmetry": 0.23, "isotope": "61Ni", "quadrupole_coupling_size_MHz": 13.7, "highest_NQR_line_MHz": 6.92}}}, "structure": {"cell": {"a": 7.882, "c": 4.024}, "sites": [["Ca", "2a", 0, 0, 0], ["La", "4h", 0.1601, 0.6601, 0.5], ["Ni", "4g", 0.3838, 0.8838, 0]], "relaxed_in": "r²SCAN", "starting_structure": "a calculated one from the Alexandria database"}, "ground_state": {"method": "r²SCAN", "program": "our DFT code", "energy_above_hull_meV_per_atom": 75, "magnetic_order": "none"}, "notes_on_the_results": {"notes": ["At Ca and Ni, a coarser mesh of k-points may change the gradient by up to a quarter, or by 0.04 × 10²¹ V/m² where it is small.", "The remaining notes are on the crystal's structure and ground state.", "Another structure of this formula, one from Alexandria in space group Cmmm, lies 71 meV per atom below the crystal."]}, "run_times": {"this_property": ["Our DFT code, r²SCAN single point with electric field gradients (10 atoms, 1,620 k-points): 12 s on 16 vCPUs (AMD EPYC).", "Our DFT code, r²SCAN single point with electric field gradients (10 atoms, 704 k-points): 67 s on 4 vCPUs (Intel Xeon).", "Together these used 7.7 vCPU-minutes."]}}